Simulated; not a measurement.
{"material": "amorphous SiO₂/largely crystalline HfO₂ with an oxide layer of 50% Dy and 50% Y", "family": "dipole layers between amorphous silica and largely crystalline hafnia", "design": {"dopant": "Dy", "codopant": "Y", "share": 50}, "added_cations_1e14_per_cm2": {"Dy": 3.63, "Y": 3.63}, "method": "Learned potentials made this structure. NEP89 quenched the two films, and PET-MAD relaxed them, and then, with every mass set to 25 u, melted the middle of the stack at 5000 K, held it at 3200 K for 4.5 ps, cooled it to 1400 K in 9 ps and then to 100 K, and relaxed it. r²SCAN in our DFT code at 500 eV (PAW, Γ point, dipole correction) then relaxed it for up to 12 steps, towards 0.12 eV/Å. Atoms tagged 0 stayed where the potentials put them, and those tagged 2 moved as one body. The undoped stacks' and crystalline oxides' values were calculated beforehand in our DFT code, with the same PAW files. A threshold shift is the vacuum step of a blank, which is the same stack with a layer of HfO₂, less this stack's. The learned potential is poor for open 4f shells, so it melted Y in place of Dy, and only the DFT relaxation tells the two apart. There Dy is trivalent, with its 4f electrons held in the core, so their levels are left out of the gap.", "check_against_measurements": "This method missed its check: for six elements, differences between mean shifts were 0.32 V off, where 0.25 was allowed and predicting no change gives 0.44. That supports a large change's direction, and not its size. The other quantities are unchecked. Measured with Dy alone, in other stacks: about −0.25 V from a 1 nm cap, of which an unknown share reached the interface (Van Elshocht et al., Journal of Vacuum Science and Technology B 27, 209, 2009). Measured with Y alone, in other stacks: −0.14 V for 0.1 nm of its oxide, and −0.22 V for 0.7 nm (Zheng et al., IEEE Transactions on Electron Devices, 2022).", "limits": "There is no silicon channel, gate metal or fixed charge, and the layer was put at the interface by hand. The potentials have no explicit long-range electrostatics. PET-MAD's energies favour large dipoles more than r²SCAN's do, so it probably exaggerates differences between layers. The slab's free faces can set its gap. The melt's height is fixed by an assumed volume for each oxide, which the added thickness mostly repeats.", "note": "This is one small glass. Its step scatters from glass to glass by 0.6 to 1.2 V, depending on the layer, so only the mean of many is a prediction. A state's shares are as our DFT code divides it among the atoms, and another division would give other shares.", "caution": "Some of these results are doubtful; see the notes after them.", "zero_of_the_shifts": "The blank only adds HfO₂ to HfO₂, which should shift nothing, yet its vacuum step lies 0.26 ± 0.05 V from that of the stack with no layer, for an unknown cause. So the zero of these shifts is unsure by about that much, and those from the blank were mostly more negative than the measured ones.", "threshold_shift_of_all_cells_V": {"mean": -0.301, "standard_error": 0.07, "cells": 128, "mean_from_the_stack_with_no_layer": -0.036}, "r2SCAN": {"vacuum_step_hafnia_less_silica_eV": -0.712, "slab_gap_eV": 4.018, "highest_filled_state_shares": {"O": 0.96, "Si": 0.0, "Hf": 0.04, "Dy": 0.0, "Y": 0.0}, "lowest_empty_state_shares": {"O": 0.44, "Si": 0.01, "Hf": 0.54, "Dy": 0.01, "Y": 0.0}, "threshold_shift_V": -0.906, "largest_force_left_eV_per_angstrom": 0.108, "dopants": {"Dy": {"effective_coordination_number": 4.87, "oxygen_bond_angstrom": 2.22, "share_of_its_oxygens_on_Si": 0.56, "share_of_its_oxygens_on_Hf": 0.33}, "Y": {"effective_coordination_number": 5.34, "oxygen_bond_angstrom": 2.272, "share_of_its_oxygens_on_Si": 0.5, "share_of_its_oxygens_on_Hf": 0.56}}, "Si_O_Si_bridges": 40, "oxygens_on_one_Si": 16, "O_O_bonds": 0}, "structure_from_the_learned_potentials": {"cell_angstrom": [10.5, 10.5, 30.0], "elements": "O O O O O O Si Si O Si Si O Si Si O O O Si O O O O O Si O Si O O O O O O Si O O Si Si Si O Si O O O O Si O O O Si O O Si Si Si O Si O O O Si O Si O O O Si O O O Si O O O Hf O Hf O O Hf O O O O O Hf Hf O O O O O O Hf O Hf O O O O Hf O O O O O O Hf Hf Hf Hf O O Hf O O O Hf Hf O O O Hf O O O Hf Hf Hf O Hf O O O Hf Hf O O Hf O O O O O Hf Dy O O Y O O O O Dy O Y O Dy Y O Dy Y O O O", "tags": "01001011010111000000111110000110010111011001010100001110001000111111111121122112221212221211211211112221111212112222212221212222212112111211211111111111111111111111", "positions_angstrom": [[6.141, 8.973, 7.758], [8.796, 1.703, 14.056], [9.391, 1.949, 9.518], [10.166, 5.298, 6.712], [1.032, 7.67, 10.262], [6.963, 2.756, 8.87], [8.368, 3.181, 9.608], [0.132, 9.184, 15.917], [1.742, 6.793, 5.94], [4.632, 7.676, 12.184], [8.683, 5.002, 7.318], [8.9, 0.292, 11.626], [8.092, 0.732, 12.959], [5.192, 1.344, 12.872], [5.403, 3.307, 6.912], [3.148, 7.397, 8.116], [1.824, 9.548, 8.441], [3.17, 6.574, 6.712], [3.683, 3.306, 8.89], [4.172, 9.455, 9.507], [5.986, 8.398, 12.687], [0.019, 8.266, 17.292], [9.836, 5.81, 10.948], [3.143, 3.928, 10.362], [4.903, 7.078, 10.727], [0.199, 6.823, 6.462], [8.494, 9.266, 7.034], [4.538, 7.1, 5.983], [6.724, 8.22, 5.462], [2.72, 2.79, 11.383], [0.385, 2.182, 12.241], [7.877, 6.436, 7.096], [0.592, 8.653, 9.028], [1.31, 6.384, 12.585], [10.077, 9.801, 9.511], [9.036, 0.406, 10.015], [3.556, 10.098, 10.916], [6.154, 9.327, 14.0], [7.638, 0.006, 9.272], [8.482, 5.145, 11.564], [4.713, 2.711, 13.487], [3.407, 5.007, 6.963], [8.854, 4.558, 8.891], [2.408, 0.982, 13.434], [5.357, 8.448, 6.401], [8.719, 5.175, 13.178], [4.016, 9.436, 6.743], [4.603, 0.665, 11.508], [8.147, 7.855, 6.252], [7.968, 3.675, 6.632], [6.979, 1.038, 6.925], [7.304, 10.127, 7.745], [1.838, 1.556, 12.039], [5.533, 5.64, 10.383], [4.068, 6.709, 13.333], [4.506, 4.257, 7.879], [0.11, 7.644, 7.864], [5.345, 5.358, 8.792], [7.675, 9.887, 13.84], [3.329, 9.028, 8.191], [9.567, 7.525, 5.484], [6.842, 2.643, 7.26], [8.339, 3.568, 11.178], [5.986, 5.575, 18.257], [3.448, 8.821, 12.011], [7.262, 6.41, 17.64], [4.505, 4.569, 11.092], [1.556, 9.856, 15.566], [7.044, 5.721, 11.006], [0.934, 6.216, 11.024], [9.401, 10.184, 16.052], [2.091, 0.31, 10.94], [10.375, 3.606, 24.536], [3.202, 8.568, 19.206], [1.357, 7.626, 19.449], [10.373, 10.296, 23.01], [5.124, 9.178, 22.723], [8.698, 7.79, 20.042], [4.961, 5.983, 20.083], [5.123, 6.456, 22.524], [5.124, 3.926, 22.714], [6.871, 3.607, 24.533], [10.34, 2.612, 15.946], [8.623, 9.181, 22.717], [5.006, 1.256, 20.239], [6.873, 5.045, 23.004], [10.376, 6.412, 24.475], [10.371, 1.163, 24.487], [9.378, 1.838, 18.072], [1.622, 9.176, 22.719], [0.01, 5.12, 20.922], [3.344, 5.024, 20.846], [1.622, 7.704, 24.107], [3.456, 10.288, 20.806], [9.523, 3.895, 17.59], [8.624, 3.931, 22.721], [7.743, 3.49, 16.687], [0.983, 4.425, 18.423], [6.778, 5.332, 20.866], [6.963, 9.143, 19.56], [5.131, 1.205, 22.526], [8.623, 6.458, 22.521], [3.37, 8.852, 24.538], [8.561, 10.199, 18.997], [2.624, 6.651, 15.626], [1.604, 10.1, 18.883], [5.673, 3.057, 17.001], [1.623, 2.457, 24.112], [8.673, 5.692, 20.371], [5.123, 7.705, 24.11], [10.157, 5.327, 16.119], [8.654, 3.64, 19.633], [10.375, 5.043, 23.004], [3.374, 6.409, 24.479], [1.628, 6.453, 22.521], [10.372, 8.853, 24.534], [3.373, 10.29, 23.009], [10.291, 8.929, 19.274], [6.872, 6.413, 24.478], [6.874, 8.854, 24.536], [8.624, 1.211, 22.526], [1.706, 0.843, 20.422], [1.625, 3.924, 22.717], [5.334, 10.323, 18.827], [3.374, 3.604, 24.534], [3.374, 5.042, 23.004], [8.622, 7.708, 24.106], [5.125, 2.459, 24.108], [3.376, 1.162, 24.479], [8.978, 1.632, 20.015], [1.619, 1.204, 22.529], [4.751, 4.548, 15.949], [3.651, 8.737, 17.342], [6.874, 10.296, 23.011], [8.595, 1.448, 16.148], [10.346, 10.4, 20.824], [5.578, 2.657, 18.973], [8.624, 2.458, 24.113], [5.085, 7.955, 20.099], [0.36, 2.388, 20.352], [6.878, 1.164, 24.486], [6.892, 7.965, 17.943], [3.008, 2.363, 20.139], [1.638, 4.033, 20.257], [4.922, 10.359, 16.6], [1.874, 3.601, 14.447], [3.528, 6.488, 18.548], [1.373, 6.381, 17.4], [1.961, 5.094, 10.31], [5.705, 8.598, 15.355], [7.171, 6.32, 16.044], [6.758, 1.462, 12.464], [2.077, 7.912, 13.926], [10.438, 8.09, 14.7], [3.71, 4.506, 13.981], [6.816, 0.326, 20.844], [8.942, 6.512, 14.879], [4.665, 6.776, 16.514], [5.138, 0.129, 14.032], [2.049, 1.652, 15.44], [10.295, 3.461, 13.833], [3.965, 1.814, 16.546], [6.604, 1.254, 16.417], [8.657, 5.84, 18.278]]}, "structure_after_r2SCAN": {"cell_angstrom": [10.5, 10.5, 30.0], "elements": "O O O O O O Si Si O Si Si O Si Si O O O Si O O O O O Si O Si O O O O O O Si O O Si Si Si O Si O O O O Si O O O Si O O Si Si Si O Si O O O Si O Si O O O Si O O O Si O O O Hf O Hf O O Hf O O O O O Hf Hf O O O O O O Hf O Hf O O O O Hf O O O O O O Hf Hf Hf Hf O O Hf O O O Hf Hf O O O Hf O O O Hf Hf Hf O Hf O O O Hf Hf O O Hf O O O O O Hf Dy O O Y O O O O Dy O Y O Dy Y O Dy Y O O O", "tags": "01001011010111000000111110000110010111011001010100001110001000111111111121122112221212221211211211112221111212112222212221212222212112111211211111111111111111111111", "positions_angstrom": [[6.141, 8.973, 7.758], [8.812, 1.85, 13.946], [9.391, 1.949, 9.518], [10.166, 5.298, 6.712], [1.051, 7.686, 10.262], [6.963, 2.756, 8.87], [8.368, 3.178, 9.605], [0.342, 9.209, 15.692], [1.742, 6.793, 5.94], [4.769, 7.777, 12.074], [8.683, 5.002, 7.318], [8.987, 0.302, 11.605], [8.158, 0.826, 12.884], [5.26, 1.408, 12.742], [5.403, 3.307, 6.912], [3.148, 7.397, 8.116], [1.824, 9.548, 8.441], [3.17, 6.574, 6.712], [3.683, 3.306, 8.89], [4.172, 9.455, 9.507], [6.133, 8.536, 12.492], [0.145, 8.239, 17.02], [9.882, 5.802, 10.902], [3.151, 3.965, 10.332], [4.964, 7.141, 10.624], [0.199, 6.823, 6.462], [8.494, 9.266, 7.034], [4.538, 7.1, 5.983], [6.724, 8.22, 5.462], [2.736, 2.852, 11.365], [0.412, 2.238, 12.206], [7.877, 6.436, 7.096], [0.592, 8.653, 9.028], [1.43, 6.318, 12.518], [10.077, 9.801, 9.511], [9.046, 0.409, 10.0], [3.57, 10.172, 10.873], [6.256, 9.406, 13.853], [7.638, 0.006, 9.272], [8.509, 5.166, 11.514], [4.819, 2.771, 13.379], [3.407, 5.007, 6.963], [8.854, 4.558, 8.891], [2.482, 1.007, 13.343], [5.357, 8.448, 6.401], [8.75, 5.234, 13.113], [4.016, 9.436, 6.743], [4.621, 0.768, 11.383], [8.147, 7.855, 6.252], [7.968, 3.675, 6.632], [6.979, 1.038, 6.925], [7.304, 10.127, 7.745], [1.855, 1.608, 11.995], [5.552, 5.673, 10.363], [4.272, 6.792, 13.23], [4.506, 4.257, 7.879], [0.11, 7.644, 7.864], [5.345, 5.358, 8.792], [7.764, 10.0, 13.806], [3.329, 9.028, 8.191], [9.567, 7.525, 5.484], [6.842, 2.643, 7.26], [8.335, 3.587, 11.163], [6.14, 5.566, 18.012], [3.546, 8.896, 11.969], [7.412, 6.4, 17.399], [4.492, 4.64, 11.085], [1.808, 9.816, 15.406], [7.068, 5.749, 10.962], [0.976, 6.208, 10.976], [9.669, 10.267, 15.812], [2.104, 0.367, 10.882], [10.561, 3.609, 24.256], [3.338, 8.531, 18.978], [1.476, 7.597, 19.189], [10.559, 10.299, 22.731], [5.31, 9.181, 22.443], [8.845, 7.788, 19.779], [5.129, 5.967, 19.828], [5.309, 6.459, 22.244], [5.31, 3.929, 22.434], [7.057, 3.61, 24.253], [10.47, 2.616, 15.795], [8.809, 9.184, 22.438], [5.169, 1.268, 19.967], [7.059, 5.048, 22.724], [10.562, 6.415, 24.196], [10.557, 1.166, 24.208], [9.51, 1.834, 17.87], [1.808, 9.179, 22.439], [0.19, 5.12, 20.646], [3.525, 4.987, 20.578], [1.808, 7.707, 23.828], [3.622, 10.28, 20.538], [9.667, 3.88, 17.369], [8.81, 3.934, 22.442], [7.876, 3.481, 16.483], [1.134, 4.401, 18.164], [6.953, 5.336, 20.6], [7.118, 9.143, 19.293], [5.317, 1.208, 22.247], [8.809, 6.462, 22.241], [3.556, 8.855, 24.258], [8.717, 10.176, 18.711], [2.762, 6.629, 15.407], [1.759, 10.072, 18.618], [5.797, 3.086, 16.764], [1.809, 2.46, 23.832], [8.844, 5.684, 20.118], [5.309, 7.708, 23.83], [10.274, 5.307, 15.836], [8.812, 3.628, 19.414], [10.561, 5.046, 22.724], [3.56, 6.413, 24.2], [1.814, 6.456, 22.242], [10.558, 8.857, 24.255], [3.559, 10.294, 22.73], [10.433, 8.918, 19.007], [7.058, 6.416, 24.199], [7.06, 8.858, 24.256], [8.81, 1.214, 22.247], [1.87, 0.835, 20.142], [1.811, 3.927, 22.438], [5.501, 10.344, 18.574], [3.56, 3.607, 24.255], [3.56, 5.045, 22.725], [8.808, 7.712, 23.826], [5.311, 2.462, 23.829], [3.562, 1.165, 24.199], [9.117, 1.608, 19.802], [1.805, 1.207, 22.25], [4.881, 4.585, 15.731], [3.804, 8.715, 17.142], [7.06, 10.3, 22.732], [8.682, 1.438, 15.994], [10.51, 10.382, 20.551], [5.73, 2.7, 18.74], [8.81, 2.461, 23.833], [5.248, 7.937, 19.836], [0.524, 2.379, 20.121], [7.064, 1.167, 24.207], [7.044, 7.953, 17.696], [3.17, 2.338, 19.831], [1.8, 4.011, 19.994], [4.97, 10.405, 16.389], [1.983, 3.619, 14.327], [3.662, 6.465, 18.312], [1.533, 6.354, 17.174], [1.972, 5.115, 10.199], [5.805, 8.633, 15.17], [7.3, 6.319, 15.806], [6.819, 1.473, 12.291], [2.239, 7.946, 13.774], [10.61, 8.174, 14.434], [3.777, 4.573, 13.807], [7.023, 0.359, 20.561], [9.091, 6.626, 14.707], [4.825, 6.789, 16.286], [5.21, 0.181, 13.884], [2.125, 1.695, 15.337], [10.39, 3.588, 13.793], [4.061, 1.872, 16.391], [6.7, 1.244, 16.25], [8.812, 5.836, 18.027]]}, "notes_on_the_results": {"known_limit": "Where our DFT code holds a lanthanide's 4f shell in the core, it uses pslibrary's PAW files with an added f projector. That projector was set by agreement with VASP, so a repeat in VASP isn't wholly independent. "}, "run_times": ["melt and quench of 2 cells with the learned potential PET-MAD, 64 runs (164 atoms): 2,441 to 5,552 s each on 4 vCPUs (AMD EPYC, Intel Xeon).", "r²SCAN relaxation in our DFT code, 128 runs (164 atoms): 108 to 2,228 s each on 16 vCPUs (AMD EPYC, Intel Xeon).", "HSE06 single point in our DFT code, 4 runs (164 atoms): 458 to 1,429 s each on 16 vCPUs (AMD EPYC, Intel Xeon)."]}